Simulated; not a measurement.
{"formula": "Rb2PaW3O12", "space_group": "R-3m", "property": "orbital make-up of the electronic states", "method": {"name": "r²SCAN, with Löwdin's projections of the states", "program": "our DFT code", "known_error": "In our tests on 61 crystals, our DFT code and VASP agreed within 0.05 eV on a centre and 1 point on a share nine times in ten, but another choice of orbitals often changes a share by 10 to 60% of itself, and typically moves a centre by 0.1 eV, or by 0.3 for an early metal's d and 0.7 for a metal's p."}, "notes": ["Our DFT code projects the states on free atoms' orbitals, made orthogonal by Löwdin's method, and our own script averages over energy, so counts and shares are approximate.", "A shell's centre is the mean energy of the middle 80% of its filled states, over all its element's atoms, and its marks are the means around their 10% and 90% points. Its count includes its share of the bonds, so a formally empty shell has one too.", "What a shell has below the lowest energy that is counted, as in the 2s bands of N, O and F, is left out, so its count can be short.", "Energies are from the Fermi level, and states are counted down to −12 eV, or −17 for Rb 4p. A shell may have gaps between its marks, so its centre is a mean and needn't be a level. Weight in a distant band can pull a mark far out, and the centre too.", "In reality the 5f states of Pa are much changed by spin–orbit coupling and by correlation, which are left out, so their figures are only a rough guide.", "Densities of states are of both spins, and are converged to about 5%, except beside narrow peaks and in dips. Those at the Fermi level are averaged over about 0.1 eV, so beside a steep edge they take in its tail.", "The empty d shell of Rb isn't projected on, though those of Ca, Sr and Ba are. So the other atoms' figures take in part of that weight, and can read up to about a fifth higher than they would beside one of those three.", "The rest of the states lies in shells that aren't named, such as most elements' outer s, or in no orbital, as between the atoms. Most metals' empty p shells aren't projected on, so their neighbours' counts and shares take in part of that weight.", "The d shell of Pa is wide enough to take in part of the neighbours' states, so its weight in the filled states and at the Fermi level can be too high.", "These states are calculated without spin–orbit coupling, which would split Rb 4p and W 5d.", "The remaining notes are on the crystal's structure and ground state.", "Few compounds of Pa have been made, so a missing competing phase is likelier than usual."], "structure": {"cell": {"a": 7.341, "c": 18.838}, "sites": [["Rb", "6c", 0, 0, 0.373], ["Pa", "3a", 0, 0, 0], ["W", "9d", 0.5, 0, 0.5], ["O", "18h", 0.1222, 0.8778, 0.1787], ["O", "18h", 0.1405, 0.8595, 0.934]], "relaxed_in": "r²SCAN", "starting_structure": "a calculated one from the Alexandria database"}, "values": {"filled_shells": {"Rb 4p": {"electrons_per_atom": 6.0, "centre_eV": -12.29, "lower_mark_eV": -12.4, "upper_mark_eV": -12.2}, "Pa 6d": {"electrons_per_atom": 1.5, "centre_eV": -5.82, "lower_mark_eV": -7.7, "upper_mark_eV": -4.1}, "Pa 5f": {"electrons_per_atom": 1.5, "centre_eV": -4.27, "lower_mark_eV": -6.5, "upper_mark_eV": -1.1}, "W 5d": {"electrons_per_atom": 3.1, "centre_eV": -6.97, "lower_mark_eV": -9.0, "upper_mark_eV": -3.4}, "O 2p": {"electrons_per_atom": 4.8, "centre_eV": -5.29, "lower_mark_eV": -7.9, "upper_mark_eV": -3.5}}, "states_at_the_fermi_level_per_eV_per_atom": 0.35, "mean_states_per_eV_per_atom_in_ranges_from_the_fermi_level": {"−1.5 to 0 eV": 0.037, "−0.3 to 0 eV": 0.19, "0 to 0.3 eV": 0.7, "0 to 1.5 eV": 0.56}, "shares_at_the_fermi_level_percent": {"W 5d": 66, "O 2p": 19, "Pa 5f": 12, "Pa 6d": 1, "the rest": 3}, "states_at_the_fermi_level_per_eV_per_atom_of_its_element": {"Pa 6d": 0.042, "Pa 5f": 0.76, "W 5d": 1.37, "O 2p": 0.096}}, "ground_state": {"method": "r²SCAN", "program": "our DFT code", "energy_above_hull_meV_per_atom": 46, "magnetic_order": "none"}, "notes_on_the_results": {"notes": ["Within 1.5 eV of the Fermi level the density of states, per eV and atom and averaged over about 0.1 eV, is highest (0.85) at +1.05 eV. Unaveraged, it is under 0.002, as in a gap or a very light band, from about −2.73 to −0.28 eV.", "The remaining notes are on the crystal's structure and ground state.", "The ground state's Fermi level lies about 0.2 eV above a gap of about 2.5 eV, with 1 electron between them for every 18 atoms."]}, "run_times": {"this_property": ["Our DFT code, r²SCAN single point with density of states (18 atoms, 6×6×6 k-mesh, 11×11×11 k-mesh for the density of states): 41 s on 16 vCPUs (Intel Xeon)."]}}